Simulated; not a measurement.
{"formula": "CsBiMo2O8", "space_group": "P-3", "property": "phonon spectrum", "method": {"name": "harmonic phonons by finite displacements in r²SCAN", "program": "The DFT code for the forces and phonopy 4.13 for the interpolation, with our own scripts for the force constants and sums", "known_error": "In our tests of r²SCAN on insulators without moments, the highest optical frequency at Γ, without any longitudinal shift, was typically 1.3% from the measured one (91 crystals) and the entropy at 298 K 1.2% (62), with nine in ten within about 6 and 4%, but one soft polar mode was 30% too low."}, "notes": ["The force constants are from frozen waves at 8 distinct wavevectors, on a superlattice that is at least 16 Å across.", "The LO–TO splitting is from Born charges and ε∞ found by perturbation theory with r²SCAN.", "The optical frequencies at Γ are without the shift of the longitudinal modes.", "The sums over the modes are given whether or not the crystal survives to each temperature, and leave out anharmonicity and thermal expansion.", "An instability between the calculated wavevectors could be missed, as could a weak one to a uniform strain.", "The Debye temperature is that of a Debye spectrum with the same mean frequency, and can lie far from the usual one, which rests on the sound waves.", "The dispersion's lines are in the reciprocal axes of the conventional cell, and run from Γ up to the wave that doubles the primitive cell. A point with * is interpolated, which is least sure for the lowest branches, and can make a real mode imaginary. At ζ = 0 the longitudinal modes have their shift for that direction.", "The vibrations are calculated without spin–orbit coupling, which can shift them with such heavy atoms.", "The remaining notes are on the crystal's structure and ground state.", "With spin–orbit coupling a gap in r²SCAN is usually too narrow, so it needn't be nearer the real one than the gap without."], "caution": "Some of these results are doubtful; see the notes after them.", "values": {"has_imaginary_modes": null, "highest_frequency_cm-1": 968, "optical_frequencies_at_gamma_cm-1": [34, 34, 47, 52, 52, 53, 53, 65, 78, 116, 116, 137, 137, 150, 158, 286, 286, 300, 300, 307, 307, 318, 329, 346, 346, 726, 726, 793, 793, 846, 925, 953, 960], "highest_longitudinal_frequency_at_gamma_cm-1": 967, "frequencies_at_zone_boundary_cm-1": {"M": [10, 18, 28, 41, 43, 50, 61, 63, 85, 88, 102, 111, 114, 120, 128, 148, 149, 162, 277, 280, 286, 292, 305, 318, 319, 320, 339, 368, 732, 746, 794, 870, 878, 931, 954, 954], "L": [13, 21, 31, 45, 46, 47, 58, 68, 77, 87, 101, 113, 114, 124, 135, 142, 149, 158, 276, 280, 286, 293, 307, 308, 315, 328, 347, 361, 732, 752, 793, 858, 880, 926, 955, 955], "A": [18, 18, 25, 25, 35, 45, 58, 58, 66, 69, 69, 79, 116, 116, 122, 122, 152, 181, 286, 286, 300, 300, 317, 317, 328, 335, 339, 339, 727, 727, 792, 792, 908, 926, 959, 968]}, "dispersion_cm-1": {"(ζ, 0, 0)": {"ζ = 0": [0, 0, 0, 34, 42, 47, 52, 52, 53, 61, 65, 78, 116, 137, 137, 150, 158, 179, 286, 288, 300, 300, 307, 317, 318, 329, 346, 346, 726, 793, 793, 846, 894, 925, 953, 960], "ζ = 1/4": [17, 19, 36, 37, 39, 45, 52, 60, 71, 79, 88, 93, 119, 129, 131, 144, 150, 171, 282, 288, 291, 295, 312, 313, 319, 334, 343, 348, 729, 766, 793, 860, 886, 929, 953, 957], "ζ = 1/2": [10, 18, 28, 41, 43, 50, 61, 63, 85, 88, 102, 111, 114, 120, 128, 148, 149, 162, 277, 280, 286, 292, 305, 318, 319, 320, 339, 368, 732, 746, 794, 870, 878, 931, 954, 954]}, "(ζ, ζ, 0)": {"ζ = 0": [0, 0, 0, 34, 42, 47, 52, 52, 53, 61, 65, 78, 116, 137, 137, 150, 158, 179, 286, 288, 300, 300, 307, 317, 318, 329, 346, 346, 726, 793, 793, 846, 894, 925, 953, 960], "ζ = 1/3*": [21, 25, 25, 46, 46, 52, 74, 74, 81, 98, 98, 102, 120, 122, 122, 152, 155, 155, 277, 285, 285, 286, 307, 307, 311, 339, 339, 370, 746, 761, 761, 876, 876, 932, 954, 954], "ζ = 1/2": [10, 18, 28, 41, 43, 50, 61, 63, 85, 88, 102, 111, 114, 120, 128, 148, 149, 162, 277, 280, 286, 292, 305, 318, 319, 320, 339, 368, 732, 746, 794, 870, 878, 931, 954, 954]}, "(0, 0, ζ)": {"ζ = 0": [0, 0, 0, 34, 34, 47, 52, 52, 53, 53, 65, 88, 116, 116, 137, 137, 150, 182, 286, 286, 300, 300, 307, 307, 329, 334, 346, 346, 726, 726, 793, 793, 909, 925, 960, 967], "ζ = 1/4*": [14, 14, 23, 29, 29, 47, 55, 55, 60, 60, 66, 84, 116, 116, 130, 130, 151, 182, 286, 286, 300, 300, 312, 312, 328, 334, 343, 343, 727, 727, 793, 793, 908, 926, 960, 968], "ζ = 1/2": [18, 18, 25, 25, 35, 45, 58, 58, 66, 69, 69, 79, 116, 116, 122, 122, 152, 181, 286, 286, 300, 300, 317, 317, 328, 335, 339, 339, 727, 727, 792, 792, 908, 926, 959, 968]}}, "density_of_states": {"bin_width_cm-1": 50, "percent_of_modes": [15, 15, 15, 4, 0, 11, 15, 2, 0, 0, 0, 0, 0, 0, 3, 5, 1, 4, 3, 6]}, "mean_frequency_cm-1": 319, "mean_frequency_by_element_cm-1": {"Cs": 50, "Bi": 96, "Mo": 290, "O": 388}, "debye_temperature_of_the_mean_frequency_K": 612, "widest_gap_cm-1": 356, "branch_groups": [{"branches": 18, "range_cm-1": [0, 182], "kinetic_energy_percent": {"O": 47, "Mo": 20, "Cs": 17, "Bi": 16}}, {"branches": 10, "range_cm-1": [276, 370], "kinetic_energy_percent": {"O": 88, "Mo": 11}}, {"branches": 5, "range_cm-1": [726, 909], "kinetic_energy_percent": {"O": 80, "Mo": 20}}, {"branches": 1, "range_cm-1": [923, 932], "kinetic_energy_percent": {"O": 87, "Mo": 13}}, {"branches": 2, "range_cm-1": [953, 968], "kinetic_energy_percent": {"O": 92}}], "zero_point_energy_meV_per_atom": 59.3, "vibrational_free_energy_meV_per_atom": {"50 K": 58, "100 K": 52, "200 K": 32, "298 K": 4, "600 K": -120, "1000 K": -339}, "vibrational_entropy_J_per_K_mol_atoms": {"50 K": 6.8, "100 K": 13.8, "200 K": 24.1, "298 K": 31.4, "600 K": 46.4, "1000 K": 58.5}, "isochoric_heat_capacity_J_per_K_mol_atoms": {"50 K": 7.9, "100 K": 12.4, "200 K": 17.1, "298 K": 19.6, "600 K": 23.0, "1000 K": 24.2}, "isochoric_specific_heat_at_298_K_J_per_g_K": 0.355, "mean_on_site_force_constant_N_per_m": {"Cs": 25, "Bi": 166, "Mo": 976, "O": 235}, "rms_displacement_along_one_axis_at_298_K_Å": null, "rms_displacement_along_one_axis_at_0_K_Å": null, "rms_displacement_by_axis_at_298_K_Å": null}, "structure": {"cell": {"a": 6.028, "c": 8.326}, "sites": [["Cs", "1a", 0, 0, 0], ["Bi", "1b", 0, 0, 0.5], ["Mo", "2d", "1/3", "2/3", 0.2584], ["O", "2d", "1/3", "2/3", 0.0518], ["O", "6g", 0.1354, 0.3454, 0.3261]], "relaxed_in": "r²SCAN", "starting_structure": "a calculated one from the Alexandria database"}, "ground_state": {"method": "r²SCAN", "program": "dft", "energy_above_hull_meV_per_atom": 29, "magnetic_order": "none"}, "notes_on_the_results": {"notes": ["The mode of 10 cm⁻¹ at M is within the calculation's noise of zero, and so might be imaginary.", "The zone's boundary is listed only where a wave doubles the cell. The softest mode there has 35% of its kinetic energy on Mo, 24% on Bi, 22% on O and 19% on Cs.", "A mode at Γ or on the zone's boundary is too soft, beside the calculation's noise, to be sure of its frequency or that it's real, so the displacements are unsettled and may be far off, and the sums at 50 to 200 K are less sure than the rest.", "The remaining notes are on the crystal's structure and ground state.", "The crystal lies 29 meV per atom above another structure of this formula, one from the Materials Project in space group Pccm.", "Without spin–orbit coupling, a wide gap in r²SCAN of an oxide of Bi is typically within about 10% of the measured edge of absorption."]}, "run_times": {"this_property": ["r²SCAN single point, 20 runs (12 atoms): from 14 s (36 k-points) to 45 s (4×4×4 k-mesh) on 4 vCPUs (Intel Xeon), summing to 10 min.", "r²SCAN single point, 251 runs: from 8 s (24 atoms, 32 k-points) to 2.4 min (48 atoms, 16 k-points) on 16 vCPUs, summing to 2.3 h.", "r²SCAN DFPT permittivity and Born charges with their ground state (12 atoms, 36 k-points, further k-points of its own for the field's response): 6 s on 16 vCPUs (AMD EPYC).", "phonopy, phonon spectrum and thermal properties from given force constants, 2 runs (12 atoms): 5 s each on 4 vCPUs (AMD EPYC).", "phonopy, phonon density of states from given force constants (12 atoms): 4 s on 4 vCPUs (AMD EPYC).", "phonopy, phonon dispersion from given force constants (12 atoms): 2 s on 4 vCPUs (AMD EPYC).", "Together these used 37 vCPU-hours."]}}